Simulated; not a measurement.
{"formula": "Tl4Ac3ScS8", "space_group": "R-3m", "property": "orbital make-up of the electronic states", "method": {"name": "r²SCAN+rVV10, with Löwdin's projections of the states", "program": "our DFT code", "known_error": "In our tests on 61 crystals, our DFT code and VASP agreed within 0.05 eV on a centre and 1 point on a share nine times in ten, but another choice of orbitals often changes a share by 10 to 60% of itself, and typically moves a centre by 0.1 eV, or by 0.3 for an early metal's d and 0.7 for a metal's p."}, "notes": ["Our DFT code projects the states on free atoms' orbitals, made orthogonal by Löwdin's method, and our own script averages over energy, so counts and shares are approximate.", "A shell's centre is the mean energy of the middle 80% of its filled states, over all its element's atoms, and its marks are the means around their 10% and 90% points. Its count includes its share of the bonds, so a formally empty shell has one too.", "Energies are from the valence-band top, and states are counted down to −12 eV, or −17 for Tl 6s, Tl 6p, Sc 3d, Ac 6d and S 3p. A shell may have gaps between its marks, so its centre is a mean and needn't be a level. Weight in a distant band can pull a mark far out, and the centre too.", "The shares of the highest filled and the lowest empty state are means over any states that are degenerate with them. Those within 0.3 eV can differ, since a flatter band nearby can outweigh that state.", "The rest of the states lies in shells that aren't named, such as most elements' outer s, or in no orbital, as between the atoms. Most metals' empty p shells aren't projected on, so their neighbours' counts and shares take in part of that weight.", "The d shells of Sc and Ac are wide enough to take in part of the neighbours' states, so their weight in the filled states can be too high.", "The f shell of Ac is empty in the free atom, so its count is mixed in from other states, and its weight in the filled states depends much on the projection.", "These states are calculated without spin–orbit coupling, which would split Tl 6p.", "The remaining notes are on the crystal's structure and ground state.", "The gap in r²SCAN+rVV10 is typically 20 to 30% too narrow, by our tests.", "With spin–orbit coupling a gap in r²SCAN+rVV10 is usually too narrow, so it needn't be nearer the real one than the gap without."], "values": {"filled_shells": {"Tl 6s": {"electrons_per_atom": 1.9, "centre_eV": -4.39, "lower_mark_eV": -5.9, "upper_mark_eV": -0.9}, "Tl 6p": {"electrons_per_atom": 0.9, "centre_eV": null, "lower_mark_eV": null, "upper_mark_eV": -1.7}, "Sc 3d": {"electrons_per_atom": 1.5, "centre_eV": null, "lower_mark_eV": null, "upper_mark_eV": -1.2}, "Ac 6d": {"electrons_per_atom": 1.8, "centre_eV": null, "lower_mark_eV": null, "upper_mark_eV": -1.4}, "Ac 5f": {"electrons_per_atom": 0.5, "centre_eV": -3.13, "lower_mark_eV": -10.7, "upper_mark_eV": -1.0}, "S 3p": {"electrons_per_atom": 4.7, "centre_eV": -2.19, "lower_mark_eV": -3.8, "upper_mark_eV": -1.1}}, "shares_within_0.3_eV_of_the_valence_band_top_percent": {"S 3p": 68, "Tl 6s": 21, "Ac 5f": 6, "Ac 6d": 1, "Tl 6p": 1, "the rest": 3}, "shares_within_0.3_eV_of_the_conduction_band_bottom_percent": {"Ac 6d": 34, "Sc 3d": 30, "Tl 6p": 12, "S 3p": 12, "Ac 5f": 1, "the rest": 11}, "shares_of_the_highest_filled_state_percent": {"S 3p": 70, "Tl 6s": 21, "Ac 5f": 7, "the rest": 2}, "shares_of_the_lowest_empty_state_percent": {"Ac 6d": 35, "Sc 3d": 23, "Tl 6p": 16, "S 3p": 11, "the rest": 15}}, "structure": {"cell": {"a": 8.503, "c": 22.133}, "sites": [["Tl", "3a", 0, 0, 0], ["Tl", "9e", 0.5, 0, 0], ["Sc", "3b", 0, 0, 0.5], ["Ac", "9d", 0.5, 0, 0.5], ["S", "6c", 0, 0, 0.2399], ["S", "18h", 0.1519, 0.8481, 0.5679]], "relaxed_in": "r²SCAN+rVV10", "starting_structure": "a calculated one from the Alexandria database"}, "ground_state": {"method": "r²SCAN+rVV10", "program": "our DFT code", "energy_above_hull_meV_per_atom": 85, "magnetic_order": "none"}, "notes_on_the_results": {"notes": ["Part of Tl 6p lies far down, among the s bands, which pull its lower mark down to −12.4 eV, and can pull its centre too, which comes out at −4.22 eV, so neither is given as a value.", "Part of Sc 3d lies far down, among the s bands, which pull its lower mark down to −8.2 eV, and can pull its centre too, which comes out at −2.49 eV, so neither is given as a value.", "Part of Ac 6d lies far down, among the s bands, which pull its lower mark down to −12.3 eV, and can pull its centre too, which comes out at −4.28 eV, so neither is given as a value."]}, "run_times": {"this_property": ["Our DFT code, r²SCAN+rVV10 single point with density of states (16 atoms, 4×4×4 k-mesh, 8×8×8 k-mesh for the density of states): 53 s on 16 vCPUs (Intel Xeon)."]}}